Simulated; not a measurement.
{"formula": "SnNbO4", "space_group": "Cm", "property": "electric field gradients and quadrupole couplings", "method": {"name": "r²SCAN", "program": "dft", "known_error": "In our tests on 74 crystals, 83 quadrupole couplings of various elements lay typically 10% from the measured ones, and within 25% four times in five, though small ones can be far off."}, "notes": ["The gradients are for atoms at rest. Vzz is the tensor's principal value of largest size. A coupling is the size of eQVzz/h, for the isotope's tabulated quadrupole moment Q (Stone, IAEA, INDC(NDS)-0833, 2021). A site's number counts its element's sites in the structure's order.", "Spin–orbit coupling is left out, which can move the gradients at and beside Sn. In our tests it moved some heavy elements' by next to nothing, and Bi's in Bi₂Se₃ by over half.", "The remaining notes are on the crystal's structure and ground state.", "The gap in r²SCAN is typically 20 to 30% too narrow, by our tests."], "caution": "Some of these results are doubtful; see the notes after them.", "values": {"sites": {"Sn1": {"Vzz_1e21_V_per_m2": -11.6, "asymmetry": 0.41}, "Sn2": {"Vzz_1e21_V_per_m2": 11.9, "asymmetry": 0.99}, "Nb1": {"Vzz_1e21_V_per_m2": -10.5, "asymmetry": 0.11, "Vzz_axis": "towards a neighbouring O", "isotope": "93Nb", "quadrupole_coupling_size_MHz": 81.5, "highest_NQR_line_MHz": 13.6}, "Nb2": {"Vzz_1e21_V_per_m2": 12.3, "asymmetry": 0.4, "Vzz_axis": "towards a neighbouring O", "isotope": "93Nb", "quadrupole_coupling_size_MHz": 95.4, "highest_NQR_line_MHz": 15.7}, "O1": {"Vzz_1e21_V_per_m2": 2.03, "asymmetry": 0.97, "isotope": "17O", "quadrupole_coupling_size_MHz": 1.26, "highest_NQR_line_MHz": 0.335}, "O2": {"Vzz_1e21_V_per_m2": 1.93, "asymmetry": 0.86, "isotope": "17O", "quadrupole_coupling_size_MHz": 1.19, "highest_NQR_line_MHz": 0.323}, "O3": {"Vzz_1e21_V_per_m2": 3.88, "asymmetry": 0.06, "isotope": "17O", "quadrupole_coupling_size_MHz": 2.4, "highest_NQR_line_MHz": 0.719}, "O4": {"Vzz_1e21_V_per_m2": 7.92, "asymmetry": 0.26, "isotope": "17O", "quadrupole_coupling_size_MHz": 4.9, "highest_NQR_line_MHz": 1.45}, "O5": {"Vzz_1e21_V_per_m2": 2.5, "asymmetry": 0.9, "isotope": "17O", "quadrupole_coupling_size_MHz": 1.55, "highest_NQR_line_MHz": 0.415}, "O6": {"Vzz_1e21_V_per_m2": -4.12, "asymmetry": 0.95, "isotope": "17O", "quadrupole_coupling_size_MHz": 2.55, "highest_NQR_line_MHz": 0.68}, "O7": {"Vzz_1e21_V_per_m2": -2.59, "asymmetry": 0.83, "isotope": "17O", "quadrupole_coupling_size_MHz": 1.61, "highest_NQR_line_MHz": 0.437}, "O8": {"Vzz_1e21_V_per_m2": -7.06, "asymmetry": 0.68, "isotope": "17O", "quadrupole_coupling_size_MHz": 4.37, "highest_NQR_line_MHz": 1.22}}}, "structure": {"cell": {"a": 13.219, "b": 3.832, "c": 6.277, "beta": 92.77}, "sites": [["Sn", "2a", 0, 0, 0], ["Sn", "2a", 0.4258, 0, 0.5137], ["Nb", "2a", 0.1408, 0, 0.5001], ["Nb", "2a", 0.2807, 0, 0.9718], ["O", "2a", 0.1363, 0, 0.8231], ["O", "2a", 0.1887, 0, 0.2219], ["O", "2a", 0.2797, 0, 0.6095], ["O", "2a", 0.3797, 0, 0.2095], ["O", "2a", 0.4414, 0, 0.8373], ["O", "2a", 0.5977, 0, 0.4812], ["O", "2a", 0.7957, 0, 0.9326], ["O", "2a", 0.9764, 0, 0.5171]], "relaxed_in": "r²SCAN", "starting_structure": "a calculated one from the Alexandria database"}, "ground_state": {"method": "r²SCAN", "program": "dft", "energy_above_hull_meV_per_atom": 103, "magnetic_order": "none"}, "notes_on_the_results": {"notes": ["By Löwdin's projections, Nb1's d orbitals hold 2.99 electrons, and dxy + dx²−y² − (dxz + dyz)/2 − dz² is −0.07, with z along the axis of Vzz; Nb2's d orbitals hold 2.96 electrons, and dxy + dx²−y² − (dxz + dyz)/2 − dz² is +0.09, with z along the axis of Vzz. These counts move charge from anions to cations, so they compare only between sites with like neighbours, and to about 0.03 electron. A positive imbalance makes Vzz more positive, but uneven p orbitals, which aren't counted, often outweigh it.", "Where the asymmetry is near 1, Vzz's sign and axis say little."]}, "run_times": {"this_property": ["r²SCAN single point with electric field gradients (12 atoms, 240 k-points): 21 s on 4 vCPUs (AMD EPYC).", "r²SCAN single point (12 atoms, 240 k-points): 30 s on 4 vCPUs (AMD EPYC).", "Together these used 3.4 vCPU-minutes."]}}